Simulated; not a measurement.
{"formula": "PdAu6", "space_group": "P4/mmm", "property": "optical response and colour of a metal", "method": {"name": "r²SCAN", "program": "dft", "known_error": "In our tests on 21 metals, its reflectance near 633 nm missed the measured one by 4 percentage points in the median, but by 19 to 28 in copper, TiN and AuAl₂, and in an earlier test by 38 in VN."}, "notes": ["The spectrum is that of independent particles, without local fields or spin–orbit coupling. The free electrons' damping isn't calculated, but taken as 0.1 eV. The transitions between bands are smeared by 0.1 eV, and their lifetimes, which would smooth peaks and dips, are left out.", "A reflectance is a flat surface's at normal incidence, and the colour is that of its mirror reflection in daylight. They and ε are means over polarisations. The film is free-standing and has that mean ε, and the sunlight is AM1.5G. The sphere is far smaller than the wavelength, and a value for a range is a mean over photon energy.", "r²SCAN puts the filled d bands of Au too high, so any transitions from them begin too low, in a true metal by some tenths of an eV.", "The lowest plasmon is taken as the first energy at which ε₁ rises through zero with an ε₂ under 2, or under 5 if that zero is sharp."], "caution": "The crystal's structure or ground state is in some doubt; see the notes after the results.", "values": {"unscreened_plasma_energy_of_free_electrons_eV": 6.25, "least_unscreened_plasma_energy_over_polarisations_eV": 5.99, "polarisation_of_plasmon_and_onset": "none, as they are those of the mean ε", "lowest_plasmon_eV": null, "interband_onset_eV": null, "reflectance_percent": {"450 nm": 51, "550 nm": 53, "633 nm": 58, "650 nm": 59}, "permittivity_at_633_nm": {"ε1": -5.8, "ε2": 14}, "interband_ε2": {"0.5 eV": 40, "0.75 eV": 28, "1 eV": 31, "1.25 eV": 18, "1.5 eV": 16, "2 eV": 14, "3 eV": 10, "5 eV": 5.2}, "plasmonic_quality_−ε1/ε2_at_633_nm": 0.4, "colour_CIELAB": {"L*": 79, "a*": 2, "b*": 3, "C*": 3}, "sunlight_absorbed_by_an_opaque_piece_percent": 36, "daylight_through_a_10_nm_film_percent": 31, "width_of_hyperbolic_range_eV": 0.0, "absorption_of_a_small_sphere_in_water_um2_per_um3": {"400 to 700 nm": 21, "700 to 1350 nm": 5.7}, "mean_interband_ε2_from_800_to_2500_nm": 26}, "structure": {"cell": {"a": 3.994, "c": 8.097}, "sites": [["Pd", "1a", 0, 0, 0], ["Au", "1b", 0, 0, 0.5], ["Au", "1c", 0.5, 0.5, 0], ["Au", "4i", 0, 0.5, 0.2582]], "relaxed_in": "r²SCAN", "starting_structure": "a calculated one from the Alexandria database"}, "ground_state": {"method": "r²SCAN", "program": "dft", "energy_above_hull_meV_per_atom": 51, "magnetic_order": "none"}, "notes_on_the_results": {"notes": ["The free electrons' plasma energy is 6.25 eV (6.4 across c and 6.0 along c). The mean ε₁ first rises through zero at 6.84 eV, but with an ε₂ of 3.7 that is too damped to count as a plasmon. With such a loss a zero counts only if its width is under a fifth of its energy, and this one's width is more than that energy. The mean ε has no plasmon up to 24 eV.", "Up to 8 eV, the mean ε₂ of the transitions between bands has a local peak of 40 at 0.5 eV. It is already over 1 at 0.3 eV, the lowest energy that is looked at, so no onset is given.", "At 633 nm, depending on the polarisation, it reflects 60% across c and 54% along c, a contrast of 6 points.", "The absorption of a small sphere of it in water has no strong, clear peak between 0.5 and 5 eV, but rises to 82 μm² per μm³ by 5 eV. The sphere's plasmon needs ε₁ near −3.5 and a small ε₂.", "From 6.79 eV to 7.01 eV, ε₁ is negative for one polarisation and positive for another. But to count as hyperbolic it has to be larger in size than ε₂ in both, and no such range is 0.05 eV wide. Within that stretch it comes nearest at 6.87 eV, where ε is 0.03 + 3.7i across c and −0.04 + 3.7i along c.", "The remaining notes are on the crystal's structure and ground state.", "Another structure of this formula, one from Alexandria in space group R-3m, lies 26 meV per atom below the crystal."]}, "run_times": {"this_property": ["r²SCAN single point with independent-particle optics (7 atoms, 486 k-points, 111 bands, k·p interpolation between the k-points): 2.0 min on 4 vCPUs (Intel Xeon)."]}}